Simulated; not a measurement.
{"material": "LuSi on 6H-SiC(000-1)", "family": "contacts to silicon carbide", "design": {"semiconductor": "6H-SiC", "face": "(000-1)", "contact": "LuSi"}, "name": "LuSi on 6H-SiC(000-1)", "semiconductor": "6H-SiC", "semiconductor_face": "(000-1)", "contact": "LuSi", "contact_structure": "CrB type", "contact_space_group": "Cmcm", "spin": "none, so any magnetic order is left out", "terminating_element": null, "segregated_element": null, "method": "Periodic cells of alternating semiconductor and contact, each with two interfaces and its own orientation of the contact, which takes the strain. The learned potential PET-MAD chose each cell's endings and arrangement. Our DFT code then relaxed all but the semiconductor's middle in r²SCAN (PAW, 480 eV). A barrier joins r²SCAN's Fermi level to the bulk's HSE06 band edges through the electrostatic potential in that middle, with spin–orbit coupling in the valence edge. It is the named face's, and the interface energy is the mean of that face's and the opposite one's. The interface energy is against the bulk semiconductor and the strained contact, whose strain energy is the learned potential's, at the chemical potentials given, which are in the middle of any range that is left free, and against the pure element for any added atoms. That with no reservoir has each cell at the potentials that favour it least, of those that the two crystals allow. A relaxation has settled once its forces are under 0.12 eV/Å and the next step promises under 0.03 eV, or once they are under 0.35 eV/Å and two steps have gained under 0.03 eV.", "check_against_measurements": {"summary": "This method failed its comparison with measurements on such contacts. Against 8 published barriers of cleanly laid or reacted contacts on bare 6H-SiC, it was 0.39 eV off (root mean square), and 0.18 eV too high on average. Seven more, on oxygen-covered 3C-SiC, were 0.71 eV too low. Over all 15, the difference between two contacts was 0.51 eV off, which is worse than the 0.41 eV of predicting none, and had the right sign in only 12 of 23 pairs that differ by 0.2 eV or more. Most compounds, and interface energies, are unchecked. The calculated gaps are 0.11 to 0.14 eV under the measured ones in Hara's thesis (Kyoto University). So these values are this method's, and aren't known to be a real contact's.", "properties": {}}, "known_limit": "Where our DFT code holds a lanthanide's 4f shell in the core, it uses pslibrary's PAW files with an added f projector. That projector was set by agreement with VASP, so a repeat in VASP isn't wholly independent.", "notes": ["on this polar face the barrier is rough, as the potential's slope in the semiconductor's middle is followed in a straight line to the face", "the 4f electrons of Lu are held in the core, as for a trivalent atom", "every interface is clean and at 0 K; the search lets the outer 3 to 4 Å of each crystal mix, which for a reactive metal can take up most or all of the contact, as that may be only 11 Å thick", "the search is short and can miss the lowest arrangement, and the barriers have no image lowering or band bending", "the k-mesh is shifted to leave out the zone's centre, so states at a band's very edge aren't sampled; a negative barrier means that the Fermi level lies in the band, and its size is rough", "VASP supplied the band edges' small steps from the k-mesh to the true extrema, and the spin–orbit shift", "the search could add or remove outer atoms, so the element that meets the contact needn't be the one that usually ends this face"], "electron_barrier_eV": 1.84, "hole_barrier_eV": 1.07, "hse06_band_gap_eV": 2.91, "interface_energy_J_per_m2": 2.03, "interface_energy_with_no_reservoir_J_per_m2": 2.08, "values_are": "means over the cells", "cells_without_a_result": 0, "barrier_standard_error_eV": 0.14, "barrier_standard_error_is": "from the 0.27 eV by which such a contact's cells usually scatter", "chemical_potentials_against_the_elements_eV": {"Si": -0.36, "C": -0.36, "Lu": -1.39}, "cells": [{"contact_face": "(111)", "contact_strains_percent": [1.7, -5.0], "area_angstrom2": 57.4, "formula": "C63Lu20Si83", "electron_barrier_eV": 1.76, "hole_barrier_eV": 1.15, "interface_energy_J_per_m2": 1.96, "rough_electron_barrier_at_the_opposite_face_eV": 1.02, "k_mesh": [6, 4, 1], "largest_force_eV_per_angstrom": 0.116, "relaxation_settled": true, "thickest_mixed_layer_angstrom": 0.0, "contact_atoms": 40, "contact_atoms_over_3.6_angstrom_from_the_semiconductors": 24, "structure_from_the_learned_potential": {"lattice_angstrom": [[4.615, 2.664, 0.0], [-7.692, 7.993, 0.0], [0.793, -0.29, 36.286]], "species": ["Lu", "Lu", "Si", "Si", "Si", "Si", "Lu", "Lu", "Lu", "Lu", "Si", "Si", "Si", "Si", "Si", "Si", "Si", "Si", "Si", "C", "C", "C", "C", "C", "C", "C", "Si", "Si", "Si", "Si", "Si", "Si", "Si", "C", "C", "C", "C", "C", "C", "C", "Si", "Si", "Si", "Si", "Si", "Si", "Si", "C", "C", "C", "C", "C", "C", "C", "Si", "Si", "Si", "Si", "Si", "Si", "Si", "C", "C", "C", "C", "C", "C", "C", "Si", "Si", "Si", "Si", "Si", "Si", "Si", "C", "C", "C", "C", "C", "C", "C", "Si", "Si", "Si", "Si", "Si", "Si", "Si", "C", "C", "C", "C", "C", "C", "C", "Si", "Si", "Si", "Si", "Si", "Si", "Si", "C", "C", "C", "C", "C", "C", "C", "Si", "Si", "Si", "Si", "Si", "Si", "Si", "C", "C", "C", "C", "C", "C", "C", "Si", "Si", "Si", "Si", "Si", "Si", "Si", "C", "C", "C", "C", "C", "C", "C", "Si", "Lu", "Si", "Lu", "Lu", "Lu", "Si", "Si", "Si", "Si", "Lu", "Lu", "Lu", "Lu", "Si", "Si", "Si", "Si", "Lu", "Lu", "Lu", "Lu", "Si", "Si", "Si", "Si", "Lu", "Lu"], "cartesian_positions_angstrom": [[-0.16, 2.371, -15.414], [-3.96, 6.383, -15.342], [-2.011, 8.341, -15.235], [1.769, 4.333, -15.198], [-3.624, 8.74, -13.468], [0.089, 4.629, -13.342], [-6.271, 7.991, -13.235], [-2.599, 3.885, -13.094], [2.628, 3.197, -12.776], [-1.359, 7.092, -12.733], [-0.036, 2.356, -12.689], [-3.973, 6.436, -12.518], [-1.489, 4.482, -10.455], [-4.634, 9.687, -10.431], [0.008, 1.802, -10.413], [1.528, 4.488, -10.433], [-6.153, 7.031, -10.385], [0.071, 7.176, -10.353], [-3.149, 7.078, -10.321], [3.068, 3.537, -9.852], [-1.519, 6.258, -9.812], [-6.179, 8.84, -9.781], [-3.03, 3.587, -9.779], [0.014, 3.585, -9.772], [-3.104, 8.856, -9.75], [-4.635, 6.218, -9.625], [3.073, 3.542, -7.911], [0.004, 3.563, -7.886], [-6.162, 8.869, -7.877], [-3.057, 3.562, -7.877], [-1.528, 6.235, -7.88], [-3.088, 8.875, -7.854], [-4.619, 6.221, -7.79], [1.539, 2.662, -7.277], [-1.531, 2.655, -7.276], [0.008, 5.342, -7.269], [4.604, 2.663, -7.264], [-3.056, 5.331, -7.243], [-4.626, 8.005, -7.224], [-1.551, 7.991, -7.224], [-4.618, 8.0, -5.335], [-3.064, 5.327, -5.344], [-1.543, 7.99, -5.335], [-1.534, 2.66, -5.364], [0.005, 5.332, -5.358], [-0.004, 0.002, -5.355], [1.541, 2.665, -5.364], [1.532, 0.892, -4.723], [-4.612, 6.216, -4.721], [-3.078, 8.886, -4.716], [-3.071, 3.549, -4.727], [-1.532, 6.215, -4.716], [3.076, 3.552, -4.727], [0.002, 3.553, -4.734], [1.538, 0.888, -2.831], [-4.615, 6.217, -2.831], [-3.077, 8.882, -2.831], [-3.077, 3.553, -2.831], [-1.538, 6.217, -2.831], [3.077, 3.553, -2.831], [0.0, 3.553, -2.831], [0.0, 1.776, -2.204], [-6.153, 7.105, -2.204], [-4.615, 9.77, -2.204], [0.0, 7.105, -2.204], [-3.077, 7.105, -2.204], [1.538, 4.441, -2.204], [-1.538, 4.441, -2.204], [0.0, 1.776, -0.317], [-6.153, 7.105, -0.317], [-4.615, 9.77, -0.317], [0.0, 7.105, -0.317], [-3.077, 7.105, -0.317], [1.538, 4.441, -0.317], [-1.538, 4.441, -0.317], [-4.615, 7.993, 0.307], [-3.077, 5.329, 0.307], [-1.538, 7.993, 0.307], [-1.538, 2.664, 0.307], [0.0, 5.329, 0.307], [0.0, 0.0, 0.307], [1.538, 2.664, 0.307], [-4.615, 7.993, 2.2], [-3.077, 5.329, 2.2], [-1.538, 7.993, 2.2], [-1.538, 2.664, 2.2], [0.0, 5.329, 2.2], [0.0, 0.0, 2.2], [1.538, 2.664, 2.2], [0.0, 1.776, 2.831], [-6.153, 7.105, 2.831], [-4.615, 9.77, 2.831], [0.0, 7.105, 2.831], [-3.077, 7.105, 2.831], [1.538, 4.441, 2.831], [-1.538, 4.441, 2.831], [0.001, 1.775, 4.723], [-6.155, 7.104, 4.722], [-4.616, 9.769, 4.722], [0.002, 7.104, 4.723], [-3.077, 7.104, 4.72], [1.536, 4.438, 4.724], [-1.539, 4.436, 4.723], [1.538, 0.887, 5.345], [-4.614, 6.217, 5.344], [-3.08, 8.879, 5.342], [-3.075, 3.546, 5.358], [-1.536, 6.211, 5.34], [3.076, 3.557, 5.347], [-0.003, 3.55, 5.356], [-1.531, 6.215, 7.227], [3.083, 3.556, 7.239], [-4.624, 6.226, 7.238], [-3.092, 8.872, 7.238], [-3.074, 3.537, 7.254], [-0.0, 3.549, 7.254], [-6.149, 8.874, 7.242], [-3.073, 5.326, 7.834], [-1.544, 7.984, 7.83], [1.549, 2.668, 7.841], [4.608, 2.662, 7.838], [-0.004, 5.323, 7.871], [-4.622, 7.991, 7.871], [-1.531, 2.656, 7.912], [-3.111, 5.3, 9.704], [1.551, 2.662, 9.728], [-1.559, 8.01, 9.724], [-7.663, 7.96, 9.738], [0.016, 5.312, 9.786], [-4.626, 8.002, 9.82], [-1.521, 2.726, 9.841], [1.505, 0.898, 10.352], [-4.652, 6.203, 10.356], [-3.072, 8.875, 10.361], [-1.562, 6.223, 10.384], [-3.094, 3.579, 10.423], [0.067, 3.562, 10.437], [3.101, 3.535, 10.44], [-1.007, 6.504, 12.204], [0.329, 1.918, 12.238], [2.993, 2.759, 12.261], [-3.578, 5.798, 12.379], [1.453, 5.075, 12.57], [-2.234, 9.212, 12.568], [-4.896, 8.466, 13.154], [-1.196, 4.337, 13.201], [1.136, 0.79, 14.828], [-2.796, 4.736, 14.907], [-0.828, 6.689, 14.991], [3.08, 2.749, 14.994], [-4.113, 7.236, 15.586], [-0.286, 3.226, 15.594], [1.658, 5.162, 15.742], [-2.154, 9.184, 15.699], [0.012, 5.524, 17.507], [-3.811, 9.532, 17.473], [1.224, 0.813, 17.68], [-2.64, 4.796, 17.726], [-1.343, 8.002, 18.209], [2.486, 3.994, 18.238], [-0.177, 3.271, 18.436], [-3.992, 7.271, 18.427], [-1.834, 3.619, 20.214], [-5.641, 7.635, 20.165], [-3.688, 9.578, 20.332], [0.127, 5.559, 20.388]]}, "structure_relaxed_in_r2scan": {"lattice_angstrom": [[4.615, 2.664, 0.0], [-7.692, 7.993, 0.0], [0.956, -0.201, 36.378]], "species": ["Lu", "Lu", "Si", "Si", "Si", "Si", "Lu", "Lu", "Lu", "Lu", "Si", "Si", "Si", "Si", "Si", "Si", "Si", "Si", "Si", "C", "C", "C", "C", "C", "C", "C", "Si", "Si", "Si", "Si", "Si", "Si", "Si", "C", "C", "C", "C", "C", "C", "C", "Si", "Si", "Si", "Si", "Si", "Si", "Si", "C", "C", "C", "C", "C", "C", "C", "Si", "Si", "Si", "Si", "Si", "Si", "Si", "C", "C", "C", "C", "C", "C", "C", "Si", "Si", "Si", "Si", "Si", "Si", "Si", "C", "C", "C", "C", "C", "C", "C", "Si", "Si", "Si", "Si", "Si", "Si", "Si", "C", "C", "C", "C", "C", "C", "C", "Si", "Si", "Si", "Si", "Si", "Si", "Si", "C", "C", "C", "C", "C", "C", "C", "Si", "Si", "Si", "Si", "Si", "Si", "Si", "C", "C", "C", "C", "C", "C", "C", "Si", "Si", "Si", "Si", "Si", "Si", "Si", "C", "C", "C", "C", "C", "C", "C", "Si", "Lu", "Si", "Lu", "Lu", "Lu", "Si", "Si", "Si", "Si", "Lu", "Lu", "Lu", "Lu", "Si", "Si", "Si", "Si", "Lu", "Lu", "Lu", "Lu", "Si", "Si", "Si", "Si", "Lu", "Lu"], "cartesian_positions_angstrom": [[-0.21, 2.33, -15.43], [-3.997, 6.377, -15.384], [-2.031, 8.313, -15.295], [1.739, 4.281, -15.234], [-3.606, 8.74, -13.512], [0.102, 4.628, -13.389], [-6.262, 7.998, -13.281], [-2.573, 3.87, -13.116], [2.623, 3.207, -12.746], [-1.277, 7.143, -12.79], [-0.024, 2.352, -12.706], [-3.905, 6.505, -12.574], [-1.496, 4.478, -10.453], [-4.631, 9.676, -10.435], [0.026, 1.813, -10.398], [1.558, 4.517, -10.423], [-6.154, 7.041, -10.419], [0.074, 7.153, -10.347], [-3.13, 7.076, -10.33], [3.085, 3.54, -9.852], [-1.518, 6.246, -9.79], [-6.178, 8.845, -9.762], [-3.03, 3.588, -9.736], [0.029, 3.597, -9.77], [-3.093, 8.85, -9.757], [-4.63, 6.215, -9.647], [3.075, 3.542, -7.915], [0.009, 3.571, -7.886], [-6.165, 8.867, -7.874], [-3.058, 3.566, -7.857], [-1.532, 6.232, -7.871], [-3.089, 8.874, -7.862], [-4.624, 6.217, -7.804], [1.54, 2.665, -7.272], [-1.524, 2.657, -7.269], [0.007, 5.342, -7.252], [4.603, 2.659, -7.256], [-3.063, 5.336, -7.229], [-4.626, 7.999, -7.224], [-1.551, 7.993, -7.223], [-4.621, 7.999, -5.34], [-3.069, 5.33, -5.34], [-1.546, 7.991, -5.338], [-1.533, 2.66, -5.362], [0.002, 5.333, -5.352], [-0.007, -0.0, -5.355], [1.54, 2.666, -5.364], [1.531, 0.892, -4.724], [-4.616, 6.217, -4.72], [-3.081, 8.884, -4.716], [-3.071, 3.55, -4.725], [-1.534, 6.217, -4.713], [3.075, 3.553, -4.726], [0.002, 3.553, -4.731], [1.538, 0.888, -2.831], [-4.615, 6.217, -2.831], [-3.077, 8.882, -2.831], [-3.077, 3.553, -2.831], [-1.538, 6.217, -2.831], [3.077, 3.553, -2.831], [0.0, 3.553, -2.831], [0.0, 1.776, -2.204], [-6.153, 7.105, -2.204], [-4.615, 9.77, -2.204], [0.0, 7.105, -2.204], [-3.077, 7.105, -2.204], [1.538, 4.441, -2.204], [-1.538, 4.441, -2.204], [0.0, 1.776, -0.317], [-6.153, 7.105, -0.317], [-4.615, 9.77, -0.317], [0.0, 7.105, -0.317], [-3.077, 7.105, -0.317], [1.538, 4.441, -0.317], [-1.538, 4.441, -0.317], [-4.615, 7.993, 0.307], [-3.077, 5.329, 0.307], [-1.538, 7.993, 0.307], [-1.538, 2.664, 0.307], [0.0, 5.329, 0.307], [0.0, 0.0, 0.307], [1.538, 2.664, 0.307], [-4.615, 7.993, 2.2], [-3.077, 5.329, 2.2], [-1.538, 7.993, 2.2], [-1.538, 2.664, 2.2], [0.0, 5.329, 2.2], [0.0, 0.0, 2.2], [1.538, 2.664, 2.2], [0.0, 1.776, 2.831], [-6.153, 7.105, 2.831], [-4.615, 9.77, 2.831], [0.0, 7.105, 2.831], [-3.077, 7.105, 2.831], [1.538, 4.441, 2.831], [-1.538, 4.441, 2.831], [-0.006, 1.772, 4.723], [-6.161, 7.101, 4.721], [-4.622, 9.766, 4.721], [-0.005, 7.101, 4.724], [-3.084, 7.101, 4.719], [1.53, 4.436, 4.725], [-1.545, 4.434, 4.723], [1.531, 0.884, 5.342], [-4.621, 6.212, 5.342], [-3.087, 8.876, 5.337], [-3.082, 3.544, 5.356], [-1.544, 6.208, 5.338], [3.068, 3.554, 5.343], [-0.011, 3.545, 5.353], [-1.548, 6.21, 7.223], [3.07, 3.547, 7.233], [-4.638, 6.219, 7.234], [-3.106, 8.864, 7.229], [-3.088, 3.536, 7.254], [-0.013, 3.544, 7.25], [-6.163, 8.863, 7.236], [-3.088, 5.324, 7.842], [-1.559, 7.976, 7.825], [1.535, 2.658, 7.839], [4.59, 2.652, 7.832], [-0.02, 5.319, 7.868], [-4.638, 7.982, 7.866], [-1.546, 2.648, 7.905], [-3.136, 5.3, 9.714], [1.526, 2.648, 9.72], [-1.581, 8.002, 9.714], [-7.686, 7.947, 9.724], [-0.009, 5.307, 9.774], [-4.651, 7.988, 9.807], [-1.545, 2.716, 9.831], [1.474, 0.876, 10.356], [-4.688, 6.197, 10.367], [-3.098, 8.865, 10.35], [-1.578, 6.217, 10.385], [-3.115, 3.57, 10.417], [0.044, 3.554, 10.43], [3.075, 3.509, 10.446], [-1.02, 6.511, 12.203], [0.307, 1.908, 12.198], [2.964, 2.736, 12.257], [-3.592, 5.787, 12.377], [1.444, 5.079, 12.53], [-2.186, 9.237, 12.497], [-4.857, 8.466, 13.156], [-1.207, 4.334, 13.214], [1.161, 0.806, 14.825], [-2.785, 4.748, 14.927], [-0.801, 6.697, 14.971], [3.121, 2.758, 14.976], [-4.097, 7.263, 15.624], [-0.28, 3.233, 15.627], [1.672, 5.16, 15.753], [-2.115, 9.193, 15.669], [0.044, 5.56, 17.531], [-3.774, 9.577, 17.495], [1.267, 0.83, 17.71], [-2.593, 4.803, 17.764], [-1.281, 8.066, 18.212], [2.542, 4.042, 18.251], [-0.11, 3.291, 18.473], [-3.914, 7.302, 18.445], [-1.746, 3.696, 20.295], [-5.551, 7.717, 20.212], [-3.566, 9.625, 20.36], [0.245, 5.594, 20.422]]}}, {"contact_face": "(001)", "contact_strains_percent": [4.0, -1.2], "area_angstrom2": 65.6, "formula": "C72Lu24Si97", "electron_barrier_eV": 1.78, "hole_barrier_eV": 1.13, "interface_energy_J_per_m2": 2.04, "rough_electron_barrier_at_the_opposite_face_eV": 0.87, "k_mesh": [4, 4, 1], "largest_force_eV_per_angstrom": 0.072, "relaxation_settled": true, "thickest_mixed_layer_angstrom": 0.0, "contact_atoms": 48, "contact_atoms_over_3.6_angstrom_from_the_semiconductors": 35, "structure_from_the_learned_potential": {"lattice_angstrom": [[6.153, 5.329, 0.0], [-6.153, 5.329, 0.0], [-0.525, -1.722, 38.234]], "species": ["Lu", "Lu", "Lu", "Si", "Si", "Si", "Lu", "Lu", "Si", "Si", "Si", "Lu", "Si", "Si", "Si", "Si", "Si", "Si", "Si", "Si", "Si", "C", "C", "C", "C", "C", "C", "C", "C", "Si", "Si", "Si", "Si", "Si", "Si", "Si", "Si", "C", "C", "C", "C", "C", "C", "C", "C", "Si", "Si", "Si", "Si", "Si", "Si", "Si", "Si", "C", "C", "C", "C", "C", "C", "C", "C", "Si", "Si", "Si", "Si", "Si", "Si", "Si", "Si", "C", "C", "C", "C", "C", "C", "C", "C", "Si", "Si", "Si", "Si", "Si", "Si", "Si", "Si", "C", "C", "C", "C", "C", "C", "C", "C", "Si", "Si", "Si", "Si", "Si", "Si", "Si", "Si", "C", "C", "C", "C", "C", "C", "C", "C", "Si", "Si", "Si", "Si", "Si", "Si", "Si", "Si", "C", "C", "C", "C", "C", "C", "C", "C", "Si", "Si", "Si", "Si", "Si", "Si", "Si", "Si", "C", "C", "C", "C", "C", "C", "C", "C", "Si", "Si", "Si", "Si", "Si", "Si", "Si", "Si", "C", "C", "C", "C", "C", "C", "C", "C", "Lu", "Si", "Si", "Si", "Lu", "Lu", "Si", "Lu", "Si", "Si", "Lu", "Lu", "Si", "Si", "Si", "Lu", "Lu", "Lu", "Si", "Si", "Si", "Lu", "Lu", "Lu", "Si", "Si", "Si", "Lu", "Lu", "Lu", "Si", "Si", "Si", "Lu", "Lu", "Lu"], "cartesian_positions_angstrom": [[0.0, 5.932, -14.856], [4.163, 5.942, -14.726], [-4.163, 5.941, -14.724], [2.037, 8.278, -14.713], [-2.033, 8.279, -14.713], [0.0, 3.022, -14.704], [2.163, 3.683, -12.868], [-2.169, 3.683, -12.865], [2.238, 6.671, -12.828], [-2.24, 6.675, -12.83], [-0.007, 1.466, -12.834], [-0.001, 8.827, -12.744], [-0.008, 5.674, -12.166], [-4.576, 4.46, -10.533], [4.579, 4.46, -10.534], [-0.0, 1.804, -10.448], [3.025, 7.083, -10.407], [-3.026, 7.085, -10.405], [1.468, 4.501, -10.304], [-1.466, 4.503, -10.3], [-0.0, 7.023, -10.248], [0.001, 8.875, -9.89], [-3.061, 3.555, -9.845], [3.063, 3.556, -9.842], [-4.603, 6.22, -9.835], [4.602, 6.22, -9.834], [0.001, 3.538, -9.687], [1.559, 6.233, -9.626], [-1.56, 6.235, -9.624], [0.0, 8.893, -7.927], [-4.607, 6.218, -7.911], [4.609, 6.218, -7.912], [-3.073, 3.554, -7.896], [3.074, 3.554, -7.895], [0.001, 3.542, -7.823], [1.549, 6.222, -7.786], [-1.548, 6.223, -7.785], [0.001, 0.005, -7.305], [1.535, 8.018, -7.261], [-1.533, 8.019, -7.26], [-1.551, 2.654, -7.258], [1.552, 2.653, -7.257], [-3.092, 5.318, -7.248], [3.094, 5.319, -7.249], [0.001, 5.322, -7.21], [-3.085, 5.325, -5.347], [-1.535, 8.007, -5.351], [-1.544, 2.659, -5.352], [0.002, 5.326, -5.326], [1.537, 8.008, -5.352], [0.001, 0.002, -5.375], [1.546, 2.659, -5.352], [3.086, 5.325, -5.348], [-4.619, 6.214, -4.728], [3.077, 3.553, -4.721], [-3.075, 3.552, -4.721], [-1.543, 6.222, -4.726], [0.001, 8.891, -4.726], [4.62, 6.213, -4.728], [0.001, 3.545, -4.723], [1.544, 6.223, -4.726], [-4.615, 6.217, -2.831], [3.077, 3.553, -2.831], [-3.077, 3.553, -2.831], [-1.538, 6.217, -2.831], [0.0, 8.882, -2.831], [4.615, 6.217, -2.831], [0.0, 3.553, -2.831], [1.538, 6.217, -2.831], [0.0, 1.776, -2.204], [1.538, 4.441, -2.204], [-4.615, 4.441, -2.204], [-3.077, 7.105, -2.204], [4.615, 4.441, -2.204], [3.077, 7.105, -2.204], [-1.538, 4.441, -2.204], [0.0, 7.105, -2.204], [0.0, 1.776, -0.317], [1.538, 4.441, -0.317], [-4.615, 4.441, -0.317], [-3.077, 7.105, -0.317], [4.615, 4.441, -0.317], [3.077, 7.105, -0.317], [-1.538, 4.441, -0.317], [0.0, 7.105, -0.317], [-3.077, 5.329, 0.307], [-1.538, 7.993, 0.307], [-1.538, 2.664, 0.307], [0.0, 5.329, 0.307], [1.538, 7.993, 0.307], [0.0, 0.0, 0.307], [1.538, 2.664, 0.307], [3.077, 5.329, 0.307], [-3.077, 5.329, 2.2], [-1.538, 7.993, 2.2], [-1.538, 2.664, 2.2], [0.0, 5.329, 2.2], [1.538, 7.993, 2.2], [0.0, 0.0, 2.2], [1.538, 2.664, 2.2], [3.077, 5.329, 2.2], [0.0, 1.776, 2.831], [1.538, 4.441, 2.831], [-4.615, 4.441, 2.831], [-3.077, 7.105, 2.831], [4.615, 4.441, 2.831], [3.077, 7.105, 2.831], [-1.538, 4.441, 2.831], [0.0, 7.105, 2.831], [0.002, 1.778, 4.723], [1.538, 4.436, 4.729], [-4.615, 4.439, 4.722], [-3.079, 7.107, 4.723], [4.614, 4.437, 4.724], [3.077, 7.104, 4.719], [-1.537, 4.437, 4.724], [-0.001, 7.104, 4.719], [-4.616, 6.215, 5.343], [3.078, 3.552, 5.361], [-3.078, 3.548, 5.346], [-1.538, 6.217, 5.34], [0.0, 8.877, 5.346], [4.614, 6.217, 5.34], [-0.002, 3.552, 5.361], [1.538, 6.217, 5.346], [4.616, 6.221, 7.225], [-1.541, 6.221, 7.225], [1.538, 6.227, 7.232], [-3.075, 3.545, 7.238], [-0.002, 8.874, 7.239], [-4.615, 6.22, 7.236], [0.002, 3.54, 7.267], [3.074, 3.539, 7.267], [6.145, 5.324, 7.833], [-3.069, 5.323, 7.833], [3.08, 5.345, 7.857], [-0.005, 5.346, 7.859], [1.538, 7.992, 7.865], [1.537, 2.65, 7.868], [-1.551, 2.65, 7.87], [-1.526, 7.979, 7.87], [-6.145, 5.317, 9.725], [-3.086, 5.318, 9.727], [3.074, 5.327, 9.743], [0.003, 5.327, 9.745], [1.539, 7.997, 9.77], [-1.564, 2.681, 9.786], [-1.512, 8.01, 9.788], [1.538, 2.639, 9.814], [3.081, 3.554, 10.292], [-0.004, 3.554, 10.294], [-4.615, 6.172, 10.358], [0.008, 8.9, 10.413], [-3.082, 3.572, 10.416], [1.538, 6.211, 10.415], [4.659, 6.195, 10.456], [-1.586, 6.195, 10.459], [-4.617, 4.417, 12.063], [-0.858, 1.328, 12.287], [-2.236, 6.659, 12.288], [1.526, 6.526, 12.324], [-0.678, 4.278, 12.325], [3.735, 4.278, 12.33], [1.529, 4.876, 14.073], [1.53, 1.971, 14.034], [5.671, 5.05, 14.135], [-2.608, 5.052, 14.137], [-0.422, 7.343, 14.238], [3.486, 7.341, 14.238], [-0.51, 1.314, 16.003], [-2.583, 6.642, 16.006], [1.531, 6.586, 16.077], [-0.522, 4.267, 16.034], [3.581, 4.264, 16.032], [-4.624, 4.29, 16.03], [5.634, 4.978, 17.886], [-2.578, 4.974, 17.89], [1.532, 4.945, 17.909], [-0.526, 7.305, 17.903], [3.59, 7.309, 17.903], [1.53, 1.981, 17.891], [-0.517, 1.281, 19.766], [-2.578, 6.605, 19.757], [1.532, 6.598, 19.756], [-0.529, 4.258, 19.766], [3.596, 4.257, 19.758], [-4.636, 4.258, 19.754], [5.632, 4.967, 21.63], [-2.609, 4.95, 21.617], [1.561, 4.95, 21.617], [-0.521, 7.28, 21.631], [3.568, 7.299, 21.634], [1.542, 1.97, 21.639]]}, "structure_relaxed_in_r2scan": {"lattice_angstrom": [[6.153, 5.329, 0.0], [-6.153, 5.329, 0.0], [-0.525, -1.664, 38.257]], "species": ["Lu", "Lu", "Lu", "Si", "Si", "Si", "Lu", "Lu", "Si", "Si", "Si", "Lu", "Si", "Si", "Si", "Si", "Si", "Si", "Si", "Si", "Si", "C", "C", "C", "C", "C", "C", "C", "C", "Si", "Si", "Si", "Si", "Si", "Si", "Si", "Si", "C", "C", "C", "C", "C", "C", "C", "C", "Si", "Si", "Si", "Si", "Si", "Si", "Si", "Si", "C", "C", "C", "C", "C", "C", "C", "C", "Si", "Si", "Si", "Si", "Si", "Si", "Si", "Si", "C", "C", "C", "C", "C", "C", "C", "C", "Si", "Si", "Si", "Si", "Si", "Si", "Si", "Si", "C", "C", "C", "C", "C", "C", "C", "C", "Si", "Si", "Si", "Si", "Si", "Si", "Si", "Si", "C", "C", "C", "C", "C", "C", "C", "C", "Si", "Si", "Si", "Si", "Si", "Si", "Si", "Si", "C", "C", "C", "C", "C", "C", "C", "C", "Si", "Si", "Si", "Si", "Si", "Si", "Si", "Si", "C", "C", "C", "C", "C", "C", "C", "C", "Si", "Si", "Si", "Si", "Si", "Si", "Si", "Si", "C", "C", "C", "C", "C", "C", "C", "C", "Lu", "Si", "Si", "Si", "Lu", "Lu", "Si", "Lu", "Si", "Si", "Lu", "Lu", "Si", "Si", "Si", "Lu", "Lu", "Lu", "Si", "Si", "Si", "Lu", "Lu", "Lu", "Si", "Si", "Si", "Lu", "Lu", "Lu", "Si", "Si", "Si", "Lu", "Lu", "Lu"], "cartesian_positions_angstrom": [[0.0, 5.959, -14.889], [4.158, 5.939, -14.723], [-4.149, 5.944, -14.733], [2.025, 8.274, -14.726], [-2.017, 8.28, -14.722], [0.004, 3.006, -14.73], [2.156, 3.692, -12.89], [-2.14, 3.691, -12.901], [2.226, 6.67, -12.836], [-2.224, 6.666, -12.842], [0.015, 1.443, -12.843], [0.006, 8.809, -12.735], [0.007, 5.635, -12.214], [-4.568, 4.463, -10.532], [4.565, 4.465, -10.532], [-0.001, 1.809, -10.459], [3.023, 7.1, -10.408], [-3.026, 7.1, -10.409], [1.473, 4.499, -10.313], [-1.479, 4.498, -10.314], [-0.001, 7.024, -10.269], [-0.002, 8.879, -9.889], [-3.068, 3.559, -9.808], [3.064, 3.56, -9.812], [-4.6, 6.229, -9.839], [4.598, 6.23, -9.838], [-0.002, 3.54, -9.69], [1.558, 6.238, -9.63], [-1.56, 6.238, -9.632], [-0.001, 8.889, -7.932], [-4.605, 6.218, -7.917], [4.603, 6.219, -7.916], [-3.076, 3.552, -7.887], [3.074, 3.552, -7.888], [-0.001, 3.54, -7.83], [1.547, 6.225, -7.795], [-1.548, 6.225, -7.796], [-0.001, 0.006, -7.304], [1.531, 8.015, -7.248], [-1.534, 8.016, -7.249], [-1.549, 2.655, -7.246], [1.548, 2.654, -7.247], [-3.09, 5.322, -7.242], [3.088, 5.322, -7.242], [-0.001, 5.324, -7.212], [-3.086, 5.324, -5.349], [-1.535, 8.007, -5.351], [-1.545, 2.659, -5.352], [-0.001, 5.325, -5.332], [1.534, 8.007, -5.351], [-0.0, 0.002, -5.376], [1.544, 2.659, -5.352], [3.086, 5.324, -5.348], [-4.62, 6.214, -4.726], [3.077, 3.552, -4.718], [-3.077, 3.552, -4.718], [-1.543, 6.222, -4.725], [-0.0, 8.89, -4.724], [4.62, 6.214, -4.726], [-0.0, 3.546, -4.721], [1.543, 6.222, -4.725], [-4.615, 6.217, -2.831], [3.077, 3.553, -2.831], [-3.077, 3.553, -2.831], [-1.538, 6.217, -2.831], [0.0, 8.882, -2.831], [4.615, 6.217, -2.831], [0.0, 3.553, -2.831], [1.538, 6.217, -2.831], [0.0, 1.776, -2.204], [1.538, 4.441, -2.204], [-4.615, 4.441, -2.204], [-3.077, 7.105, -2.204], [4.615, 4.441, -2.204], [3.077, 7.105, -2.204], [-1.538, 4.441, -2.204], [0.0, 7.105, -2.204], [0.0, 1.776, -0.317], [1.538, 4.441, -0.317], [-4.615, 4.441, -0.317], [-3.077, 7.105, -0.317], [4.615, 4.441, -0.317], [3.077, 7.105, -0.317], [-1.538, 4.441, -0.317], [0.0, 7.105, -0.317], [-3.077, 5.329, 0.307], [-1.538, 7.993, 0.307], [-1.538, 2.664, 0.307], [0.0, 5.329, 0.307], [1.538, 7.993, 0.307], [0.0, 0.0, 0.307], [1.538, 2.664, 0.307], [3.077, 5.329, 0.307], [-3.077, 5.329, 2.2], [-1.538, 7.993, 2.2], [-1.538, 2.664, 2.2], [0.0, 5.329, 2.2], [1.538, 7.993, 2.2], [0.0, 0.0, 2.2], [1.538, 2.664, 2.2], [3.077, 5.329, 2.2], [0.0, 1.776, 2.831], [1.538, 4.441, 2.831], [-4.615, 4.441, 2.831], [-3.077, 7.105, 2.831], [4.615, 4.441, 2.831], [3.077, 7.105, 2.831], [-1.538, 4.441, 2.831], [0.0, 7.105, 2.831], [0.001, 1.775, 4.724], [1.538, 4.435, 4.73], [-4.616, 4.438, 4.723], [-3.079, 7.104, 4.724], [4.614, 4.436, 4.725], [3.077, 7.102, 4.72], [-1.538, 4.436, 4.725], [-0.001, 7.102, 4.72], [-4.615, 6.212, 5.339], [3.078, 3.55, 5.358], [-3.078, 3.547, 5.344], [-1.539, 6.214, 5.338], [0.001, 8.875, 5.344], [4.614, 6.213, 5.338], [-0.002, 3.55, 5.358], [1.538, 6.214, 5.344], [4.614, 6.216, 7.224], [-1.539, 6.217, 7.225], [1.537, 6.224, 7.232], [-3.075, 3.543, 7.238], [-0.003, 8.872, 7.238], [-4.616, 6.216, 7.233], [0.003, 3.535, 7.264], [3.072, 3.534, 7.264], [6.146, 5.322, 7.836], [-3.072, 5.323, 7.834], [3.078, 5.341, 7.856], [-0.003, 5.342, 7.857], [1.538, 7.989, 7.866], [1.537, 2.642, 7.866], [-1.552, 2.644, 7.862], [-1.526, 7.974, 7.863], [-6.145, 5.314, 9.73], [-3.088, 5.314, 9.727], [3.068, 5.31, 9.741], [0.007, 5.311, 9.743], [1.538, 7.989, 9.768], [-1.559, 2.678, 9.772], [-1.519, 8.006, 9.774], [1.537, 2.633, 9.806], [3.077, 3.542, 10.289], [-0.002, 3.541, 10.288], [-4.616, 6.17, 10.377], [0.001, 8.893, 10.411], [-3.079, 3.566, 10.408], [1.538, 6.201, 10.427], [4.656, 6.188, 10.452], [-1.584, 6.188, 10.454], [-4.613, 4.387, 12.042], [-0.948, 1.368, 12.26], [-2.152, 6.693, 12.261], [1.54, 6.532, 12.331], [-0.685, 4.274, 12.304], [3.74, 4.275, 12.311], [1.523, 4.886, 14.078], [1.534, 1.986, 14.0], [5.664, 5.089, 14.111], [-2.594, 5.075, 14.118], [-0.428, 7.357, 14.265], [3.49, 7.367, 14.27], [-0.502, 1.336, 16.002], [-2.59, 6.663, 15.994], [1.532, 6.587, 16.077], [-0.527, 4.287, 16.057], [3.589, 4.286, 16.052], [-4.621, 4.307, 16.022], [5.642, 4.965, 17.876], [-2.584, 4.978, 17.888], [1.537, 4.942, 17.907], [-0.526, 7.281, 17.899], [3.587, 7.284, 17.888], [1.533, 1.96, 17.886], [-0.517, 1.286, 19.78], [-2.584, 6.618, 19.769], [1.535, 6.621, 19.774], [-0.528, 4.296, 19.77], [3.6, 4.293, 19.758], [-4.633, 4.297, 19.766], [5.638, 5.003, 21.635], [-2.616, 4.985, 21.618], [1.573, 4.989, 21.619], [-0.524, 7.313, 21.614], [3.568, 7.313, 21.648], [1.549, 1.99, 21.652]]}}, {"contact_face": "(111)", "contact_strains_percent": [0.8, -4.2], "area_angstrom2": 57.4, "formula": "C63Lu20Si83", "electron_barrier_eV": 2.1, "hole_barrier_eV": 0.81, "interface_energy_J_per_m2": 2.01, "rough_electron_barrier_at_the_opposite_face_eV": 0.75, "k_mesh": [6, 4, 1], "largest_force_eV_per_angstrom": 0.103, "relaxation_settled": true, "thickest_mixed_layer_angstrom": 0.0, "contact_atoms": 40, "contact_atoms_over_3.6_angstrom_from_the_semiconductors": 24, "structure_from_the_learned_potential": {"lattice_angstrom": [[4.615, 2.664, 0.0], [-7.692, 7.993, 0.0], [0.147, 0.783, 36.332]], "species": ["Lu", "Lu", "Si", "Si", "Si", "Lu", "Si", "Lu", "Lu", "Lu", "Si", "Si", "Si", "Si", "Si", "Si", "Si", "Si", "Si", "C", "C", "C", "C", "C", "C", "C", "Si", "Si", "Si", "Si", "Si", "Si", "Si", "C", "C", "C", "C", "C", "C", "C", "Si", "Si", "Si", "Si", "Si", "Si", "Si", "C", "C", "C", "C", "C", "C", "C", "Si", "Si", "Si", "Si", "Si", "Si", "Si", "C", "C", "C", "C", "C", "C", "C", "Si", "Si", "Si", "Si", "Si", "Si", "Si", "C", "C", "C", "C", "C", "C", "C", "Si", "Si", "Si", "Si", "Si", "Si", "Si", "C", "C", "C", "C", "C", "C", "C", "Si", "Si", "Si", "Si", "Si", "Si", "Si", "C", "C", "C", "C", "C", "C", "C", "Si", "Si", "Si", "Si", "Si", "Si", "Si", "C", "C", "C", "C", "C", "C", "C", "Si", "Si", "Si", "Si", "Si", "Si", "Si", "C", "C", "C", "C", "C", "C", "C", "Si", "Si", "Lu", "Lu", "Lu", "Lu", "Si", "Si", "Si", "Si", "Lu", "Lu", "Lu", "Lu", "Si", "Si", "Si", "Si", "Lu", "Lu", "Lu", "Lu", "Si", "Si", "Si", "Si", "Lu", "Lu"], "cartesian_positions_angstrom": [[-0.908, 5.775, -15.276], [-7.055, 8.426, -15.328], [-2.271, 8.289, -15.213], [-0.786, 2.914, -15.175], [3.12, 4.021, -13.461], [-4.408, 9.196, -13.324], [-2.961, 6.709, -13.092], [-2.865, 3.773, -13.046], [-5.586, 6.001, -12.726], [0.477, 3.284, -12.694], [-0.828, 5.75, -12.528], [0.616, 0.474, -12.444], [1.612, 4.468, -10.439], [-0.037, 7.06, -10.418], [-1.492, 4.482, -10.422], [3.038, 1.786, -10.43], [-3.085, 7.116, -10.435], [0.051, 1.661, -10.332], [-6.23, 7.2, -10.304], [-4.653, 6.219, -9.871], [0.043, 3.53, -9.87], [-3.056, 3.584, -9.838], [-1.567, 6.225, -9.734], [-3.112, 8.881, -9.755], [3.087, 3.553, -9.742], [-6.118, 8.898, -9.612], [-3.068, 3.565, -7.901], [0.018, 3.546, -7.909], [-4.628, 6.22, -7.896], [-1.554, 6.225, -7.86], [3.08, 3.552, -7.86], [-3.088, 8.878, -7.858], [-6.145, 8.884, -7.783], [0.007, 5.328, -7.299], [-3.092, 5.33, -7.271], [-1.53, 2.679, -7.282], [-1.538, 7.999, -7.259], [-4.606, 7.974, -7.231], [1.538, 2.68, -7.232], [-3.084, 10.65, -7.228], [-4.608, 7.984, -5.336], [-3.082, 5.328, -5.357], [-1.536, 7.996, -5.351], [-1.535, 2.672, -5.362], [0.004, 5.327, -5.368], [-0.004, -0.003, -5.336], [1.536, 2.676, -5.339], [1.541, 0.89, -4.723], [-4.614, 6.211, -4.719], [-3.074, 8.878, -4.717], [-3.078, 3.552, -4.736], [-1.538, 6.214, -4.738], [3.077, 3.561, -4.722], [-0.004, 3.559, -4.726], [1.538, 0.888, -2.831], [-4.615, 6.217, -2.831], [-3.077, 8.882, -2.831], [-3.077, 3.553, -2.831], [-1.538, 6.217, -2.831], [3.077, 3.553, -2.831], [0.0, 3.553, -2.831], [0.0, 1.776, -2.204], [-6.153, 7.105, -2.204], [-4.615, 9.77, -2.204], [0.0, 7.105, -2.204], [-3.077, 7.105, -2.204], [1.538, 4.441, -2.204], [-1.538, 4.441, -2.204], [0.0, 1.776, -0.317], [-6.153, 7.105, -0.317], [-4.615, 9.77, -0.317], [0.0, 7.105, -0.317], [-3.077, 7.105, -0.317], [1.538, 4.441, -0.317], [-1.538, 4.441, -0.317], [-4.615, 7.993, 0.307], [-3.077, 5.329, 0.307], [-1.538, 7.993, 0.307], [-1.538, 2.664, 0.307], [0.0, 5.329, 0.307], [0.0, 0.0, 0.307], [1.538, 2.664, 0.307], [-4.615, 7.993, 2.2], [-3.077, 5.329, 2.2], [-1.538, 7.993, 2.2], [-1.538, 2.664, 2.2], [0.0, 5.329, 2.2], [0.0, 0.0, 2.2], [1.538, 2.664, 2.2], [0.0, 1.776, 2.831], [-6.153, 7.105, 2.831], [-4.615, 9.77, 2.831], [0.0, 7.105, 2.831], [-3.077, 7.105, 2.831], [1.538, 4.441, 2.831], [-1.538, 4.441, 2.831], [0.003, 1.771, 4.722], [-6.15, 7.104, 4.726], [-4.615, 9.768, 4.723], [-0.003, 7.102, 4.729], [-3.078, 7.101, 4.724], [1.539, 4.441, 4.722], [-1.538, 4.44, 4.725], [1.541, 0.888, 5.352], [-4.614, 6.212, 5.35], [-3.076, 8.878, 5.337], [-3.075, 3.552, 5.351], [-1.543, 6.212, 5.356], [3.075, 3.555, 5.342], [0.002, 3.547, 5.342], [0.01, 3.545, 7.234], [-3.078, 8.873, 7.229], [3.075, 3.558, 7.236], [-3.074, 3.559, 7.248], [-4.614, 6.207, 7.253], [-1.556, 6.21, 7.262], [-6.148, 8.88, 7.258], [-3.089, 10.651, 7.825], [0.004, 5.315, 7.834], [-1.544, 7.994, 7.852], [-4.603, 7.982, 7.854], [1.545, 2.676, 7.867], [-1.53, 2.675, 7.87], [-3.092, 5.315, 7.898], [0.018, 5.329, 9.71], [-3.089, 10.642, 9.722], [-1.585, 7.975, 9.763], [-4.616, 8.02, 9.772], [-1.554, 2.638, 9.78], [1.597, 2.647, 9.791], [-3.065, 5.289, 9.849], [-6.161, 8.868, 10.272], [-1.533, 6.202, 10.326], [-4.644, 6.215, 10.385], [3.117, 3.571, 10.434], [-3.075, 8.897, 10.424], [0.018, 3.55, 10.43], [-3.101, 3.505, 10.46], [-5.133, 6.223, 12.242], [0.569, 3.49, 12.29], [-0.526, 6.102, 12.386], [0.784, 0.641, 12.392], [-2.02, 2.814, 12.666], [-3.339, 8.25, 12.769], [2.721, 2.615, 13.025], [-3.179, 5.384, 13.315], [-5.59, 9.186, 14.913], [0.625, 6.544, 14.967], [-5.38, 6.38, 15.039], [0.722, 3.69, 15.023], [-0.548, 0.55, 15.578], [-2.003, 5.93, 15.74], [-3.42, 8.408, 15.766], [-1.889, 3.061, 15.789], [-4.14, 6.874, 17.592], [1.987, 4.201, 17.546], [0.63, 6.707, 17.802], [2.15, 1.366, 17.73], [-2.162, 8.892, 18.307], [-0.645, 3.566, 18.319], [-2.01, 6.064, 18.552], [-0.484, 0.736, 18.456], [-2.751, 4.541, 20.324], [3.414, 1.867, 20.212], [2.004, 4.351, 20.399], [-4.108, 7.044, 20.491]]}, "structure_relaxed_in_r2scan": {"lattice_angstrom": [[4.615, 2.664, 0.0], [-7.692, 7.993, 0.0], [0.08, 1.137, 36.404]], "species": ["Lu", "Lu", "Si", "Si", "Si", "Lu", "Si", "Lu", "Lu", "Lu", "Si", "Si", "Si", "Si", "Si", "Si", "Si", "Si", "Si", "C", "C", "C", "C", "C", "C", "C", "Si", "Si", "Si", "Si", "Si", "Si", "Si", "C", "C", "C", "C", "C", "C", "C", "Si", "Si", "Si", "Si", "Si", "Si", "Si", "C", "C", "C", "C", "C", "C", "C", "Si", "Si", "Si", "Si", "Si", "Si", "Si", "C", "C", "C", "C", "C", "C", "C", "Si", "Si", "Si", "Si", "Si", "Si", "Si", "C", "C", "C", "C", "C", "C", "C", "Si", "Si", "Si", "Si", "Si", "Si", "Si", "C", "C", "C", "C", "C", "C", "C", "Si", "Si", "Si", "Si", "Si", "Si", "Si", "C", "C", "C", "C", "C", "C", "C", "Si", "Si", "Si", "Si", "Si", "Si", "Si", "C", "C", "C", "C", "C", "C", "C", "Si", "Si", "Si", "Si", "Si", "Si", "Si", "C", "C", "C", "C", "C", "C", "C", "Si", "Si", "Lu", "Lu", "Lu", "Lu", "Si", "Si", "Si", "Si", "Lu", "Lu", "Lu", "Lu", "Si", "Si", "Si", "Si", "Lu", "Lu", "Lu", "Lu", "Si", "Si", "Si", "Si", "Lu", "Lu"], "cartesian_positions_angstrom": [[-0.94, 5.566, -15.316], [-7.119, 8.229, -15.324], [-2.286, 8.101, -15.237], [-0.787, 2.737, -15.213], [3.047, 3.94, -13.473], [-4.504, 9.111, -13.322], [-3.072, 6.617, -12.991], [-2.931, 3.703, -13.034], [-5.739, 5.966, -12.773], [0.397, 3.236, -12.696], [-0.912, 5.712, -12.588], [0.505, 0.397, -12.482], [1.613, 4.481, -10.469], [-0.023, 7.107, -10.425], [-1.496, 4.506, -10.426], [3.052, 1.788, -10.474], [-3.088, 7.127, -10.409], [0.049, 1.655, -10.336], [-6.184, 7.2, -10.314], [-4.622, 6.235, -9.798], [0.037, 3.538, -9.893], [-3.054, 3.597, -9.843], [-1.549, 6.246, -9.73], [-3.086, 8.893, -9.76], [3.082, 3.558, -9.748], [-6.117, 8.908, -9.62], [-3.06, 3.573, -7.907], [0.022, 3.55, -7.922], [-4.617, 6.228, -7.87], [-1.543, 6.236, -7.857], [3.081, 3.555, -7.874], [-3.079, 8.888, -7.866], [-6.138, 8.892, -7.797], [0.014, 5.334, -7.299], [-3.077, 5.334, -7.257], [-1.526, 2.682, -7.284], [-1.534, 8.006, -7.242], [-4.6, 7.99, -7.22], [1.541, 2.687, -7.235], [-3.079, 10.661, -7.228], [-4.606, 7.992, -5.335], [-3.077, 5.331, -5.355], [-1.535, 8.001, -5.347], [-1.531, 2.676, -5.367], [0.009, 5.331, -5.371], [-0.003, 0.002, -5.341], [1.538, 2.679, -5.345], [1.541, 0.895, -4.724], [-4.611, 6.217, -4.717], [-3.072, 8.885, -4.714], [-3.073, 3.554, -4.735], [-1.533, 6.218, -4.736], [3.078, 3.565, -4.725], [-0.0, 3.562, -4.728], [1.538, 0.888, -2.831], [-4.615, 6.217, -2.831], [-3.077, 8.882, -2.831], [-3.077, 3.553, -2.831], [-1.538, 6.217, -2.831], [3.077, 3.553, -2.831], [0.0, 3.553, -2.831], [0.0, 1.776, -2.204], [-6.153, 7.105, -2.204], [-4.615, 9.77, -2.204], [0.0, 7.105, -2.204], [-3.077, 7.105, -2.204], [1.538, 4.441, -2.204], [-1.538, 4.441, -2.204], [0.0, 1.776, -0.317], [-6.153, 7.105, -0.317], [-4.615, 9.77, -0.317], [0.0, 7.105, -0.317], [-3.077, 7.105, -0.317], [1.538, 4.441, -0.317], [-1.538, 4.441, -0.317], [-4.615, 7.993, 0.307], [-3.077, 5.329, 0.307], [-1.538, 7.993, 0.307], [-1.538, 2.664, 0.307], [0.0, 5.329, 0.307], [0.0, 0.0, 0.307], [1.538, 2.664, 0.307], [-4.615, 7.993, 2.2], [-3.077, 5.329, 2.2], [-1.538, 7.993, 2.2], [-1.538, 2.664, 2.2], [0.0, 5.329, 2.2], [0.0, 0.0, 2.2], [1.538, 2.664, 2.2], [0.0, 1.776, 2.831], [-6.153, 7.105, 2.831], [-4.615, 9.77, 2.831], [0.0, 7.105, 2.831], [-3.077, 7.105, 2.831], [1.538, 4.441, 2.831], [-1.538, 4.441, 2.831], [0.007, 1.775, 4.724], [-6.146, 7.105, 4.726], [-4.61, 9.77, 4.723], [0.001, 7.103, 4.729], [-3.073, 7.102, 4.723], [1.542, 4.442, 4.723], [-1.535, 4.44, 4.726], [1.546, 0.89, 5.349], [-4.608, 6.214, 5.346], [-3.072, 8.88, 5.332], [-3.072, 3.551, 5.349], [-1.538, 6.212, 5.353], [3.08, 3.557, 5.34], [0.006, 3.55, 5.343], [0.017, 3.547, 7.235], [-3.069, 8.875, 7.222], [3.085, 3.557, 7.233], [-3.065, 3.56, 7.246], [-4.605, 6.209, 7.246], [-1.547, 6.212, 7.256], [-6.138, 8.881, 7.251], [-3.078, 10.653, 7.823], [0.011, 5.318, 7.839], [-1.536, 7.997, 7.843], [-4.592, 7.984, 7.853], [1.555, 2.677, 7.866], [-1.521, 2.673, 7.867], [-3.083, 5.315, 7.894], [0.035, 5.33, 9.715], [-3.069, 10.646, 9.713], [-1.566, 7.979, 9.744], [-4.604, 8.02, 9.765], [-1.537, 2.633, 9.771], [1.611, 2.64, 9.783], [-3.054, 5.289, 9.839], [-6.143, 8.864, 10.288], [-1.525, 6.216, 10.33], [-4.625, 6.217, 10.383], [3.132, 3.567, 10.427], [-3.055, 8.903, 10.414], [0.031, 3.548, 10.434], [-3.081, 3.5, 10.46], [-5.163, 6.099, 12.221], [0.592, 3.372, 12.278], [-0.523, 5.962, 12.376], [0.774, 0.523, 12.383], [-2.022, 2.754, 12.616], [-3.373, 8.152, 12.661], [2.721, 2.545, 13.036], [-3.196, 5.302, 13.297], [-5.621, 9.14, 14.914], [0.586, 6.496, 14.969], [-5.398, 6.35, 15.001], [0.727, 3.668, 15.002], [-0.585, 0.525, 15.62], [-2.05, 5.878, 15.769], [-3.429, 8.389, 15.735], [-1.901, 3.047, 15.788], [-4.234, 6.892, 17.595], [1.92, 4.222, 17.561], [0.585, 6.735, 17.827], [2.105, 1.394, 17.742], [-2.264, 8.948, 18.337], [-0.73, 3.624, 18.327], [-2.08, 6.132, 18.569], [-0.562, 0.797, 18.496], [-2.85, 4.667, 20.365], [3.279, 1.986, 20.276], [1.946, 4.505, 20.43], [-4.181, 7.169, 20.516]]}}, {"contact_face": "(001)", "contact_strains_percent": [1.0, -4.7], "area_angstrom2": 41.0, "formula": "C45Lu16Si63", "electron_barrier_eV": 1.72, "hole_barrier_eV": 1.19, "interface_energy_J_per_m2": 2.13, "rough_electron_barrier_at_the_opposite_face_eV": 0.91, "k_mesh": [6, 4, 1], "largest_force_eV_per_angstrom": 0.11, "relaxation_settled": true, "thickest_mixed_layer_angstrom": 0.0, "contact_atoms": 32, "contact_atoms_over_3.6_angstrom_from_the_semiconductors": 22, "structure_from_the_learned_potential": {"lattice_angstrom": [[4.615, 2.664, 0.0], [-6.153, 5.329, 0.0], [-1.936, 2.092, 39.099]], "species": ["Lu", "Si", "Lu", "Si", "Lu", "Si", "Si", "Lu", "Si", "Si", "Si", "Si", "Si", "Si", "C", "C", "C", "C", "C", "Si", "Si", "Si", "Si", "Si", "C", "C", "C", "C", "C", "Si", "Si", "Si", "Si", "Si", "C", "C", "C", "C", "C", "Si", "Si", "Si", "Si", "Si", "C", "C", "C", "C", "C", "Si", "Si", "Si", "Si", "Si", "C", "C", "C", "C", "C", "Si", "Si", "Si", "Si", "Si", "C", "C", "C", "C", "C", "Si", "Si", "Si", "Si", "Si", "C", "C", "C", "C", "C", "Si", "Si", "Si", "Si", "Si", "C", "C", "C", "C", "C", "Si", "Si", "Si", "Si", "Si", "C", "C", "C", "C", "C", "Si", "Si", "Si", "Lu", "Lu", "Si", "Lu", "Si", "Lu", "Lu", "Lu", "Si", "Si", "Si", "Si", "Lu", "Lu", "Lu", "Lu", "Si", "Si", "Si", "Si", "Lu", "Lu"], "cartesian_positions_angstrom": [[-1.576, 3.954, -15.144], [1.313, 4.373, -15.058], [1.424, 1.36, -14.992], [-1.835, 7.11, -14.906], [0.206, 6.152, -13.15], [-2.917, 6.056, -12.932], [0.433, 3.038, -12.931], [3.139, 3.669, -12.881], [-1.695, 4.018, -12.45], [0.043, 1.848, -10.468], [-3.043, 7.036, -10.464], [1.479, 4.484, -10.428], [-4.599, 4.416, -10.423], [-1.549, 4.421, -10.23], [3.082, 3.553, -9.947], [1.545, 0.897, -9.824], [-1.538, 6.219, -9.728], [0.016, 3.558, -9.705], [-3.095, 3.544, -9.663], [3.08, 3.557, -7.938], [1.546, 0.895, -7.906], [-1.543, 6.224, -7.85], [0.01, 3.551, -7.836], [-3.092, 3.545, -7.816], [-0.001, 0.018, -7.284], [1.56, 2.666, -7.272], [-1.534, 2.649, -7.255], [-3.086, 5.336, -7.243], [-0.015, 5.326, -7.217], [-3.08, 5.334, -5.346], [-1.535, 2.655, -5.35], [-0.005, 5.329, -5.333], [-0.002, 0.009, -5.364], [1.55, 2.664, -5.359], [1.535, 0.891, -4.726], [-3.073, 3.552, -4.722], [-1.542, 6.225, -4.722], [3.079, 3.55, -4.721], [0.004, 3.547, -4.725], [1.538, 0.888, -2.831], [-3.077, 3.553, -2.831], [-1.538, 6.217, -2.831], [3.077, 3.553, -2.831], [0.0, 3.553, -2.831], [0.0, 1.776, -2.204], [-4.615, 4.441, -2.204], [-3.077, 7.105, -2.204], [1.538, 4.441, -2.204], [-1.538, 4.441, -2.204], [0.0, 1.776, -0.317], [-4.615, 4.441, -0.317], [-3.077, 7.105, -0.317], [1.538, 4.441, -0.317], [-1.538, 4.441, -0.317], [-3.077, 5.329, 0.307], [-1.538, 2.664, 0.307], [0.0, 5.329, 0.307], [0.0, 0.0, 0.307], [1.538, 2.664, 0.307], [-3.077, 5.329, 2.2], [-1.538, 2.664, 2.2], [0.0, 5.329, 2.2], [0.0, 0.0, 2.2], [1.538, 2.664, 2.2], [0.0, 1.776, 2.831], [-4.615, 4.441, 2.831], [-3.077, 7.105, 2.831], [1.538, 4.441, 2.831], [-1.538, 4.441, 2.831], [0.002, 1.773, 4.723], [-4.616, 4.442, 4.721], [-3.08, 7.102, 4.722], [1.541, 4.438, 4.721], [-1.537, 4.441, 4.722], [1.536, 0.883, 5.36], [-3.078, 3.553, 5.344], [-1.54, 6.22, 5.345], [3.08, 3.545, 5.346], [0.002, 3.551, 5.341], [-1.539, 6.229, 7.234], [-3.077, 3.548, 7.233], [0.003, 3.547, 7.232], [3.078, 3.535, 7.24], [1.534, 0.889, 7.263], [-1.538, 2.649, 7.823], [-0.017, 5.333, 7.842], [-3.059, 5.332, 7.861], [1.54, 2.664, 7.864], [-1.542, 7.987, 7.911], [-1.507, 2.652, 9.703], [-0.03, 5.279, 9.734], [-3.082, 5.339, 9.75], [1.515, 2.651, 9.782], [0.027, 0.024, 9.854], [-3.081, 3.524, 10.248], [-0.016, 3.539, 10.327], [-4.584, 6.217, 10.396], [3.053, 3.566, 10.41], [-1.52, 6.221, 10.522], [-3.149, 3.232, 12.062], [2.78, 3.775, 12.339], [-0.831, 6.567, 12.461], [-3.612, 6.177, 12.543], [-0.296, 3.524, 12.644], [-1.548, 5.368, 14.532], [-0.198, 0.4, 14.543], [1.535, 2.639, 14.57], [-3.235, 3.07, 14.696], [-0.427, 3.468, 16.464], [-3.518, 6.14, 16.458], [2.493, 3.854, 16.474], [-0.618, 6.557, 16.464], [1.512, 2.632, 18.379], [-1.575, 5.302, 18.372], [-0.197, 0.375, 18.388], [-3.272, 3.037, 18.365], [-0.443, 3.445, 20.256], [-3.53, 6.128, 20.278], [2.456, 3.857, 20.275], [-0.606, 6.529, 20.268], [1.474, 2.642, 22.203], [-1.555, 5.266, 22.138], [-0.233, 0.375, 22.207], [-3.275, 3.011, 22.174]]}, "structure_relaxed_in_r2scan": {"lattice_angstrom": [[4.615, 2.664, 0.0], [-6.153, 5.329, 0.0], [-1.895, 2.054, 39.097]], "species": ["Lu", "Si", "Lu", "Si", "Lu", "Si", "Si", "Lu", "Si", "Si", "Si", "Si", "Si", "Si", "C", "C", "C", "C", "C", "Si", "Si", "Si", "Si", "Si", "C", "C", "C", "C", "C", "Si", "Si", "Si", "Si", "Si", "C", "C", "C", "C", "C", "Si", "Si", "Si", "Si", "Si", "C", "C", "C", "C", "C", "Si", "Si", "Si", "Si", "Si", "C", "C", "C", "C", "C", "Si", "Si", "Si", "Si", "Si", "C", "C", "C", "C", "C", "Si", "Si", "Si", "Si", "Si", "C", "C", "C", "C", "C", "Si", "Si", "Si", "Si", "Si", "C", "C", "C", "C", "C", "Si", "Si", "Si", "Si", "Si", "C", "C", "C", "C", "C", "Si", "Si", "Si", "Lu", "Lu", "Si", "Lu", "Si", "Lu", "Lu", "Lu", "Si", "Si", "Si", "Si", "Lu", "Lu", "Lu", "Lu", "Si", "Si", "Si", "Si", "Lu", "Lu"], "cartesian_positions_angstrom": [[-1.638, 4.039, -15.148], [1.288, 4.4, -15.045], [1.414, 1.358, -15.019], [-1.836, 7.136, -14.914], [0.183, 6.159, -13.169], [-2.921, 6.028, -12.979], [0.409, 3.05, -12.998], [3.129, 3.678, -12.866], [-1.707, 3.995, -12.448], [0.049, 1.841, -10.453], [-3.038, 7.021, -10.442], [1.49, 4.495, -10.417], [-4.602, 4.402, -10.475], [-1.543, 4.419, -10.229], [3.086, 3.544, -9.938], [1.547, 0.885, -9.824], [-1.532, 6.21, -9.721], [0.026, 3.558, -9.706], [-3.085, 3.546, -9.66], [3.083, 3.551, -7.924], [1.549, 0.888, -7.912], [-1.539, 6.218, -7.852], [0.016, 3.551, -7.838], [-3.088, 3.544, -7.82], [0.004, 0.013, -7.277], [1.56, 2.66, -7.265], [-1.53, 2.647, -7.251], [-3.083, 5.332, -7.236], [-0.009, 5.323, -7.213], [-3.081, 5.332, -5.348], [-1.533, 2.653, -5.35], [-0.004, 5.327, -5.336], [0.001, 0.008, -5.362], [1.551, 2.662, -5.358], [1.536, 0.89, -4.724], [-3.072, 3.551, -4.721], [-1.541, 6.224, -4.722], [3.08, 3.549, -4.721], [0.005, 3.546, -4.724], [1.538, 0.888, -2.831], [-3.077, 3.553, -2.831], [-1.538, 6.217, -2.831], [3.077, 3.553, -2.831], [0.0, 3.553, -2.831], [0.0, 1.776, -2.204], [-4.615, 4.441, -2.204], [-3.077, 7.105, -2.204], [1.538, 4.441, -2.204], [-1.538, 4.441, -2.204], [0.0, 1.776, -0.317], [-4.615, 4.441, -0.317], [-3.077, 7.105, -0.317], [1.538, 4.441, -0.317], [-1.538, 4.441, -0.317], [-3.077, 5.329, 0.307], [-1.538, 2.664, 0.307], [0.0, 5.329, 0.307], [0.0, 0.0, 0.307], [1.538, 2.664, 0.307], [-3.077, 5.329, 2.2], [-1.538, 2.664, 2.2], [0.0, 5.329, 2.2], [0.0, 0.0, 2.2], [1.538, 2.664, 2.2], [0.0, 1.776, 2.831], [-4.615, 4.441, 2.831], [-3.077, 7.105, 2.831], [1.538, 4.441, 2.831], [-1.538, 4.441, 2.831], [-0.001, 1.774, 4.725], [-4.618, 4.444, 4.723], [-3.082, 7.103, 4.723], [1.54, 4.44, 4.723], [-1.539, 4.442, 4.723], [1.534, 0.885, 5.36], [-3.08, 3.556, 5.344], [-1.542, 6.222, 5.344], [3.079, 3.546, 5.345], [0.001, 3.554, 5.339], [-1.54, 6.231, 7.233], [-3.079, 3.552, 7.235], [0.001, 3.55, 7.229], [3.074, 3.539, 7.24], [1.532, 0.894, 7.264], [-1.54, 2.653, 7.823], [-0.02, 5.337, 7.841], [-3.06, 5.337, 7.863], [1.537, 2.669, 7.863], [-1.545, 7.988, 7.909], [-1.503, 2.664, 9.702], [-0.029, 5.281, 9.731], [-3.086, 5.349, 9.753], [1.512, 2.661, 9.783], [0.023, 0.034, 9.849], [-3.084, 3.533, 10.246], [-0.02, 3.549, 10.34], [-4.589, 6.229, 10.394], [3.05, 3.576, 10.403], [-1.523, 6.226, 10.534], [-3.125, 3.242, 12.051], [2.848, 3.777, 12.333], [-0.825, 6.559, 12.439], [-3.653, 6.15, 12.535], [-0.284, 3.528, 12.664], [-1.569, 5.348, 14.528], [-0.205, 0.378, 14.537], [1.52, 2.617, 14.576], [-3.23, 3.002, 14.68], [-0.415, 3.491, 16.451], [-3.505, 6.165, 16.456], [2.524, 3.864, 16.49], [-0.605, 6.57, 16.439], [1.508, 2.639, 18.387], [-1.582, 5.304, 18.371], [-0.191, 0.351, 18.393], [-3.282, 3.023, 18.338], [-0.436, 3.475, 20.245], [-3.505, 6.149, 20.29], [2.477, 3.872, 20.28], [-0.58, 6.547, 20.26], [1.456, 2.633, 22.177], [-1.563, 5.246, 22.163], [-0.232, 0.357, 22.209], [-3.278, 2.993, 22.174]]}}], "notes_on_the_results": {"notes": ["the search could add or remove atoms at the chemical potentials given, as if from a reservoir, and the interface energy includes what that gained; had the two crystals been their only source, with pure elements left over, the same cells would give 2.08 J/m², or less if those elements reacted in turn"]}, "run_times": ["structure search with the learned potential PET-MAD, 5 runs (124 to 193 atoms): 477 to 996 s each on 16 vCPUs (AMD EPYC, Intel Xeon).", "r²SCAN relaxation in our DFT code, 4 runs (124 to 193 atoms): 235 to 740 s each on 16 vCPUs (Intel Xeon).", "r²SCAN single point in our DFT code, 4 runs (124 to 193 atoms): 366 to 1,091 s each on 16 vCPUs (AMD EPYC, Intel Xeon)."]}